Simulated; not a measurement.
{"molecule": "RuI2(CO)4", "what": "How tetracarbonyldiiodoruthenium ionises, takes up an electron and breaks into ions, in the gas", "formula": "C4I2O4Ru", "ligands": {"CO": "carbonyl"}, "about": "Each species is calculated as one molecule in vacuum, in its lowest form found. Molecules are chosen to fill series, and some have never been made.", "series": ["The ions of Ru(CO)4X2, in the gas", "The ions of RuIₙ(CO)4, in the gas", "The ions of RuI2(CO)ₙ, in the gas", "Ions by the loss of X from Ru(CO)4X2, in the gas", "Ions by the loss of I from RuI2(CO)ₙ, in the gas", "Ions by the loss of CO from Ru(CO)4X2, in the gas", "Ions by the loss of CO from RuIₙ(CO)4, in the gas", "Ions by the loss of CO from RuI2(CO)ₙ, in the gas"], "method": {"program": "PySCF 2.15.1, with density fitting. Our own code converges most of its orbitals, by direct minimisation, moves the atoms, and does some of its sums in a faster order.", "structures": "Relaxed in ωB97X-D3(BJ) and def2-TZVP (def2-SVP on C and H past 12 atoms), with core potentials beyond Kr, and with diffuse s and p functions for an anion. Differences of its forces gave the harmonic vibrations. Hirshfeld's charges and spins rest on spherical, spin-restricted Hartree–Fock atoms in their ground configurations, with fractional fillings.", "search": "A neutral's shapes, conformers and spins were searched with the learned potential OrbMol-v2, and then with DFT. Each ion was relaxed in its likely spins, first in def2-SVP, from the neutral's structure, from forms that the potential proposed and, with up to 8 atoms, from stretched and bent ones. It's the lowest form that any start reached, even if its bonds changed. Other isomers weren't searched for, and may lie lower. For RuI2(CO)4⁻, a low form with other bonds that the search had passed over was then tried in ωB97M-V. Whatever its spin, such a further form is given only if, with the shared terms, it's over 0.05 eV below the first in ωB97M-V, and below it in another functional too.", "energies": "Differences of single points on those structures, with all electrons and scalar relativity (X2C), in x2c-TZVPPall with diffuse s, p and d functions (on H, x2c-TZVPall with a diffuse s). Each electronic state is the lowest found in ωB97X-D3(BJ), and the other methods start from it. Open shells are unrestricted, and so is a singlet where that was found to lower it. The main method is ωB97M-V, whose VV10 term is added after convergence, and B2GP-PLYP is a double hybrid. Each species has the spin that is lowest in ωB97M-V, unless all three other functionals put another lower. PBE0, and r²SCAN more so, tend to spread a hole or an extra electron too widely, which makes such ions too stable. An anion counts only if it holds its electron, in ωB97M-V and at its own structure, since the energy of one that doesn't depends on the basis.", "shared_terms": "Every method's value includes the same spin–orbit shift, from two-component X2C with Boettger's screening, in a split-valence basis, with 30% exact and 70% non-collinear Slater exchange, whose spin part is scaled where a transition metal's spin would otherwise change. In tests that scaling itself lowered a state by up to 0.14 eV (2% of an ionisation energy), and which states had it isn't recorded. The shift can also miss much of a degenerate level's lowering, which matters most in small radicals of heavy metals. Adiabatic values and thresholds are for 0 K, with the same unscaled zero-point energies. Vertical ones have none. An affinity is positive where the anion lies below the neutral.", "neutrals_whose_search_was_refined_in_PBE0-D3(BJ)_in_dft": ["CO"]}, "checks_against_measurements": ["On 24 measured vertical ionisation energies of transition metals' compounds (d⁰ and d¹⁰ halides and oxides, metallocenes and two carbonyls), ωB97M-V is off by a mean of 0.22 eV (2.3%), which passes the limit of 5% that was set beforehand, as do its trends. It had no case like this one, so this counts as unchecked.", "On 23 measured adiabatic ionisation energies of transition metals' compounds (small oxides, carbonyls, Cp compounds and three monofluorides), ωB97M-V is off by a mean of 0.22 eV (2.9%), which passes the limit of 5% that was set beforehand, as do its trends. It had no case like this one, so this counts as unchecked.", "On 36 measured adiabatic electron affinities of transition metals' compounds (mostly oxides and carbonyls, with only two halides), ωB97M-V is off by a mean of 0.20 eV (9.8%), which passes the limit of 12% that was set beforehand, as do its trends. It had no case like this one, so this counts as unchecked.", "On 14 measured vertical detachment energies (two thirds of them of metal halides' closed-shell anions), ωB97M-V is off by a mean of 0.13 eV (2.7%), but that is too few to judge. It gave no value for 1 more. Its mean signed error is -2.0%, and its largest is 0.22 eV. Its differences between related molecules are 17% off, and 5 of the 5 that are clearly not zero have the right sign. The other methods' mean errors are PBE0-D3(BJ) 11.1% on 14, r²SCAN-D4 15.0% on 14, B2GP-PLYP-D3(BJ) 5.4% on 14, CCSD(T) 1.2% on 14.", "On 16 measured thresholds of dissociative ionisation (of halomethanes, three hydrides and three carbonyls), ωB97M-V is off by a mean of 0.25 eV (2.1%), which passes the limit of 3% that was set beforehand, as do its trends. It had no case like this one, so this counts as unchecked.", "Vertical affinities and the other thresholds have no check of their own."], "check_of_the_search": "120 of these molecules, of up to 25 atoms, were drawn at random and calculated again from other starts, with twice the search. Of 63 main-group ones, 59 kept their ionisation energies and adiabatic affinity within 0.05 eV (about 0.5% of an ionisation energy), and in 1 a value changed by over 0.2 eV or only one search found the ion. Of 57 with a transition metal, 54 kept their ionisation energies and adiabatic affinity within 0.05 eV (about 0.5% of an ionisation energy), and in none a value changed by over 0.2 eV or only one search found the ion.", "check_in_a_second_code": "Psi4 1.11 repeated ωB97M-V's single points for 56 small molecules drawn at random, from its own first guess and with no search for the electronic state. Of 99 adiabatic ionisation energies and affinities, 88 agree within 0.02 eV (about 0.2% of an ionisation energy, or 1% of an affinity), and 9 differ by over 0.1 eV. In 8 of those Psi4's total energies are the higher, as they would be if it stopped in a higher state. The median difference is 0.3 meV. ", "doubts": ["ωB97X-D3(BJ)'s bonds from iodine to heavy atoms are often 1 to 2% shorter than PBE0-D3(BJ)'s, and probably too short and stiff. We estimate that this lowers every method's vertical affinity and detachment energy by about 0.05 eV for each iodine, and by up to 0.3 eV (10 to 17%) in SnI4.", "Some of these results are doubtful; see the notes after them."], "ionisation": {"vertical_ionisation_energy": {"eV": {"ωB97M-V": 8.46, "PBE0-D3(BJ)": 8.29, "r²SCAN-D4": 8.24, "B2GP-PLYP-D3(BJ)": 8.46}, "agreement": "They agree on its sign, and span 0.22 eV (3% of ωB97M-V's).", "of_which_eV": {"spin–orbit": -0.23}}, "adiabatic_ionisation_energy": {"the_ion_is": "rearranged", "eV": {"ωB97M-V": 8.03, "PBE0-D3(BJ)": 7.98, "r²SCAN-D4": 8.04, "B2GP-PLYP-D3(BJ)": 8.07}, "agreement": "They agree on its sign, and span 0.09 eV (1% of ωB97M-V's).", "of_which_eV": {"zero-point": 0.0, "spin–orbit": -0.06}}, "the_ion's_relaxation_from_the_neutral's_structure_in_ωB97M-V_eV": -0.61, "the_orbital_that_is_emptied_in_ωB97M-V": {"percent_on": {"I 5p": 96}, "rms_radius_Å": 2.1, "without_that_electron_it_is_a": "doublet"}, "notes": ["RuI2(CO)4⁺ has 1 new I–I contact at a bonding distance (3.06 Å).", "A spectrum is unlikely to show the adiabatic value, since that form is so unlike the neutral, and a barrier may lie between them."]}, "attachment": {"vertical_electron_affinity": {"eV": {"ωB97M-V": 0.86, "PBE0-D3(BJ)": 1.04, "r²SCAN-D4": 1.16, "B2GP-PLYP-D3(BJ)": 0.86}, "agreement": "They agree on its sign, and span 0.30 eV (35% of ωB97M-V's).", "of_which_eV": {"spin–orbit": -0.01}}, "adiabatic_electron_affinity": {"eV": {"ωB97M-V": 1.77, "PBE0-D3(BJ)": 1.91, "r²SCAN-D4": 2.11, "B2GP-PLYP-D3(BJ)": 1.81}, "agreement": "They agree on its sign, and span 0.34 eV (19% of ωB97M-V's).", "of_which_eV": {"zero-point": 0.07, "spin–orbit": 0.0}}, "anion's_vertical_detachment_energy": {"eV": {"ωB97M-V": 2.44, "PBE0-D3(BJ)": 2.47, "r²SCAN-D4": 2.49, "B2GP-PLYP-D3(BJ)": 2.4}, "agreement": "They agree on its sign, and span 0.09 eV (4% of ωB97M-V's).", "of_which_eV": {"spin–orbit": -0.04}}, "the_ion's_relaxation_from_the_neutral's_structure_in_ωB97M-V_eV": -0.83, "the_extra_electron's_orbital_in_the_relaxed_anion_in_ωB97M-V": {"percent_on": {"Ru 4d": 30, "I 5p": 30, "C 2p": 15, "C 2s": 12, "O 2p": 7, "beyond the free atoms' filled and partly filled shells": 5}, "rms_radius_Å": 2.4, "without_that_electron_it_is_a": "singlet"}}, "breaking": {"a_threshold_is": "The least energy that an electron has to bring, for two parts at rest in their lowest forms. An ion can appear later than that, since no barrier or rate of breaking is calculated, and attachment happens only at the molecule's resonances, which aren't calculated either. A negative threshold means that the step gives out energy. To break a bond into neutrals or an ion pair, an electron usually has to excite the molecule first, which can take several eV more than the energy given. Only the breaks that are listed were calculated, and another, such as one within a ligand or the loss of H2 or HX, may need less.", "breaks": [{"parts": [{"species": "RuI(CO)4", "name": "tetracarbonyliodoruthenium", "spins": {"RuI(CO)4": "doublet", "RuI(CO)4⁺": "singlet", "RuI(CO)4⁻": "singlet"}, "in_ωB97M-V_eV": {"adiabatic ionisation energy": 7.45, "adiabatic electron affinity": 2.68}}, {"species": "I", "name": "iodine atom", "spins": {"I": "doublet", "I⁺": "triplet", "I⁻": "singlet"}, "in_ωB97M-V_eV": {"adiabatic ionisation energy": 10.32, "adiabatic electron affinity": 2.92}}], "thresholds": [{"bond dissociation energy at 0 K": "RuI2(CO)4 → RuI(CO)4 + I", "eV": {"ωB97M-V": 2.16, "PBE0-D3(BJ)": 2.15, "r²SCAN-D4": 2.06, "B2GP-PLYP-D3(BJ)": 2.25}, "agreement": "They agree on its sign, and span 0.19 eV (9% of ωB97M-V's).", "of_which_eV": {"zero-point": -0.06, "spin–orbit": -0.28}}, {"dissociative ionisation": "e⁻ + RuI2(CO)4 → RuI(CO)4⁺ + I + 2 e⁻", "eV": {"ωB97M-V": 9.62, "PBE0-D3(BJ)": 9.68, "r²SCAN-D4": 9.67, "B2GP-PLYP-D3(BJ)": 9.76}, "agreement": "They agree on its sign, and span 0.14 eV (1% of ωB97M-V's).", "of_which_eV": {"zero-point": -0.03, "spin–orbit": -0.31}, "dissociation_energy_of_RuI2(CO)4⁺_into_these_in_ωB97M-V_eV": 1.59}, {"dissociative ionisation": "e⁻ + RuI2(CO)4 → RuI(CO)4 + I⁺ + 2 e⁻", "eV": {"ωB97M-V": 12.49, "PBE0-D3(BJ)": 12.51, "r²SCAN-D4": 12.44, "B2GP-PLYP-D3(BJ)": 12.52}, "agreement": "They agree on its sign, and span 0.08 eV (1% of ωB97M-V's).", "of_which_eV": {"zero-point": -0.06, "spin–orbit": -0.49}, "dissociation_energy_of_RuI2(CO)4⁺_into_these_in_ωB97M-V_eV": 4.46}, {"dissociative attachment": "e⁻ + RuI2(CO)4 → RuI(CO)4⁻ + I", "eV": {"ωB97M-V": -0.52, "PBE0-D3(BJ)": -0.65, "r²SCAN-D4": -0.83, "B2GP-PLYP-D3(BJ)": -0.84}, "agreement": "They agree on its sign, and span 0.32 eV (62% of ωB97M-V's).", "of_which_eV": {"zero-point": -0.06, "spin–orbit": -0.27}, "dissociation_energy_of_RuI2(CO)4⁻_into_these_in_ωB97M-V_eV": 1.25}, {"dissociative attachment": "e⁻ + RuI2(CO)4 → RuI(CO)4 + I⁻", "eV": {"ωB97M-V": -0.76, "PBE0-D3(BJ)": -0.82, "r²SCAN-D4": -0.94, "B2GP-PLYP-D3(BJ)": -0.67}, "agreement": "They agree on its sign, and span 0.27 eV (36% of ωB97M-V's).", "of_which_eV": {"zero-point": -0.06, "spin–orbit": 0.02}, "dissociation_energy_of_RuI2(CO)4⁻_into_these_in_ωB97M-V_eV": 1.01}, {"ion pair": "e⁻ + RuI2(CO)4 → RuI(CO)4⁺ + I⁻ + e⁻", "eV": {"ωB97M-V": 6.69, "PBE0-D3(BJ)": 6.71, "r²SCAN-D4": 6.67, "B2GP-PLYP-D3(BJ)": 6.85}, "agreement": "They agree on its sign, and span 0.18 eV (3% of ωB97M-V's).", "of_which_eV": {"zero-point": -0.03, "spin–orbit": -0.01}}]}, {"parts": [{"species": "RuI2(CO)3", "name": "tricarbonyldiiodoruthenium", "spins": {"RuI2(CO)3": "singlet", "RuI2(CO)3⁺": "doublet", "RuI2(CO)3⁻": "doublet"}, "in_ωB97M-V_eV": {"adiabatic ionisation energy, to RuI2(CO)3⁺ (rearranged)": 8.25, "adiabatic electron affinity": 2.89}, "notes": ["RuI2(CO)3⁺ has 1 new I–I contact at a bonding distance (3.06 Å).", "In the search's def2-SVP, the lowest form with the neutral's bonds is a doublet 0.5 eV higher, which may not be a minimum."]}, {"species": "CO", "name": "carbon monoxide", "spins": {"CO": "singlet", "CO⁺": "doublet"}, "in_ωB97M-V_eV": {"adiabatic ionisation energy": 14.21}, "notes": ["No form of CO⁻ was found that holds its electron and lies less than 1 eV above CO, in ωB97X-D3(BJ) and without zero-point energy."]}], "thresholds": [{"bond dissociation energy at 0 K": "RuI2(CO)4 → RuI2(CO)3 + CO", "eV": {"ωB97M-V": 1.29, "PBE0-D3(BJ)": 1.38, "r²SCAN-D4": 1.4, "B2GP-PLYP-D3(BJ)": 1.39}, "agreement": "They agree on its sign, and span 0.11 eV (9% of ωB97M-V's).", "of_which_eV": {"zero-point": -0.1, "spin–orbit": -0.01}}, {"dissociative ionisation": "e⁻ + RuI2(CO)4 → RuI2(CO)3⁺ (rearranged) + CO + 2 e⁻", "eV": {"ωB97M-V": 9.54, "PBE0-D3(BJ)": 9.53, "r²SCAN-D4": 9.56, "B2GP-PLYP-D3(BJ)": 9.6}, "agreement": "They agree on its sign, and span 0.07 eV (1% of ωB97M-V's).", "of_which_eV": {"zero-point": -0.09, "spin–orbit": -0.06}, "dissociation_energy_of_RuI2(CO)4⁺_into_these_in_ωB97M-V_eV": 1.51}, {"dissociative ionisation": "e⁻ + RuI2(CO)4 → RuI2(CO)3 + CO⁺ + 2 e⁻", "eV": {"ωB97M-V": 15.51, "PBE0-D3(BJ)": 15.36, "r²SCAN-D4": 15.23, "B2GP-PLYP-D3(BJ)": 15.41}, "agreement": "They agree on its sign, and span 0.28 eV (2% of ωB97M-V's).", "of_which_eV": {"zero-point": -0.1, "spin–orbit": -0.01}, "dissociation_energy_of_RuI2(CO)4⁺_into_these_in_ωB97M-V_eV": 7.47}, {"dissociative attachment": "e⁻ + RuI2(CO)4 → RuI2(CO)3⁻ + CO", "eV": {"ωB97M-V": -1.6, "PBE0-D3(BJ)": -1.59, "r²SCAN-D4": -1.67, "B2GP-PLYP-D3(BJ)": -1.63}, "agreement": "They agree on its sign, and span 0.08 eV (5% of ωB97M-V's).", "of_which_eV": {"zero-point": -0.14, "spin–orbit": 0.01}, "dissociation_energy_of_RuI2(CO)4⁻_into_these_in_ωB97M-V_eV": 0.17}, {"ion pair": "e⁻ + RuI2(CO)4 → RuI2(CO)3⁻ + CO⁺ + e⁻", "eV": {"ωB97M-V": 12.61, "PBE0-D3(BJ)": 12.39, "r²SCAN-D4": 12.16, "B2GP-PLYP-D3(BJ)": 12.4}, "agreement": "They agree on its sign, and span 0.45 eV (4% of ωB97M-V's).", "of_which_eV": {"zero-point": -0.13, "spin–orbit": 0.01}}]}], "notes": ["In ωB97M-V the lowest dissociative ionisation here is e⁻ + RuI2(CO)4 → RuI2(CO)3⁺ (rearranged) + CO + 2 e⁻, at 9.54 eV. It's the lowest in the other methods too.", "Of the thresholds given, the lowest whose ion keeps its own bonds is e⁻ + RuI2(CO)4 → RuI(CO)4⁺ + I + 2 e⁻, at 9.62 eV.", "In ωB97M-V the lowest dissociative attachment here is e⁻ + RuI2(CO)4 → RuI2(CO)3⁻ + CO, at -1.60 eV. It's the lowest in the other methods too."]}, "structures": [{"species": "RuI2(CO)4", "spin": "singlet", "spins_relaxed": ["singlet", "triplet", "quintet"], "starts_relaxed": {"by the learned potential": 30, "by DFT": 4}, "in_ωB97X-D3(BJ)": {"parts": [{"part": "Ru", "count": 1, "Hirshfeld_charge_e": 0.25}, {"part": "I", "count": 2, "distances_Å": {"Ru–I": 2.685}, "Hirshfeld_charge_e": -0.22}, {"part": "CO", "count": 2, "distances_Å": {"Ru–C": 1.922}, "Hirshfeld_charge_e": 0.03}, {"part": "CO", "count": 2, "distances_Å": {"Ru–C": 1.97}, "Hirshfeld_charge_e": 0.06}], "angles_degrees": {"C–Ru–C": [94, 95, 97, 167], "C–Ru–I": [85, 177], "I–Ru–I": [92]}, "zero_point_energy_eV": 0.986, "atoms_Å": "Ru 0.000 0.000 0.000; I -2.296 0.983 -0.984; I -0.533 -2.454 -0.947; C 0.307 1.784 0.648; O 0.484 2.833 1.028; C 1.622 -0.779 0.675; O 2.576 -1.241 1.068; C 0.739 0.357 -1.792; O 1.122 0.541 -2.833; C -1.083 -0.539 1.554; O -1.735 -0.865 2.411"}}, {"species": "RuI2(CO)4⁺", "spin": "doublet", "⟨S²⟩_in_ωB97M-V": 0.75, "spins_relaxed": ["doublet", "quartet"], "starts_relaxed": {"by the learned potential": 23, "by DFT": 3}, "in_ωB97X-D3(BJ)": {"parts": [{"part": "Ru", "count": 1, "Hirshfeld_charge_e": 0.28, "Hirshfeld_spin": 0.02}, {"part": "I", "count": 2, "distances_Å": {"Ru–I": 2.671}, "Hirshfeld_charge_e": 0.11, "Hirshfeld_spin": 0.49}, {"part": "CO", "count": 2, "distances_Å": {"Ru–C": 1.939}, "Hirshfeld_charge_e": 0.12, "Hirshfeld_spin": 0.01}, {"part": "CO", "count": 2, "distances_Å": {"Ru–C": 1.991}, "Hirshfeld_charge_e": 0.13, "Hirshfeld_spin": 0.0}], "angles_degrees": {"C–Ru–C": [92, 95, 174], "C–Ru–I": [87, 98, 167], "I–Ru–I": [70]}, "zero_point_energy_eV": 0.99, "atoms_Å": "Ru 0.000 0.000 0.000; I -2.361 0.495 -1.148; I -0.957 -2.222 -1.132; C 0.334 1.786 0.675; O 0.507 2.829 1.057; C 1.649 -0.754 0.686; O 2.598 -1.212 1.074; C 0.838 0.421 -1.756; O 1.281 0.641 -2.761; C -1.005 -0.509 1.641; O -1.597 -0.807 2.544"}}, {"species": "RuI2(CO)4⁻", "spin": "doublet", "⟨S²⟩_in_ωB97M-V": 0.76, "starts_relaxed": {"by the learned potential": 18, "by DFT": 4}, "in_ωB97X-D3(BJ)": {"parts": [{"part": "Ru", "count": 1, "Hirshfeld_charge_e": 0.19, "Hirshfeld_spin": 0.41}, {"part": "I", "count": 1, "distances_Å": {"Ru–I": 2.723}, "Hirshfeld_charge_e": -0.34, "Hirshfeld_spin": 0.02}, {"part": "I", "count": 1, "distances_Å": {"Ru–I": 3.181}, "Hirshfeld_charge_e": -0.5, "Hirshfeld_spin": 0.32}, {"part": "CO", "count": 2, "distances_Å": {"Ru–C": 1.958}, "Hirshfeld_charge_e": -0.07, "Hirshfeld_spin": 0.08}, {"part": "CO", "count": 1, "distances_Å": {"Ru–C": 1.928}, "Hirshfeld_charge_e": -0.11, "Hirshfeld_spin": 0.06}, {"part": "CO", "count": 1, "distances_Å": {"Ru–C": 1.89}, "Hirshfeld_charge_e": -0.09, "Hirshfeld_spin": 0.04}], "angles_degrees": {"C–Ru–C": [92, 99, 100, 159], "C–Ru–I": [78, 80, 81, 86, 91, 170, 177], "I–Ru–I": [92]}, "zero_point_energy_eV": 0.912, "atoms_Å": "Ru 0.000 0.000 0.000; I -1.619 1.321 -1.746; I -1.511 -2.752 -0.513; C -1.468 0.182 1.283; O -2.310 0.345 2.029; C 0.966 1.626 0.374; O 1.589 2.542 0.649; C 0.974 -0.612 -1.583; O 1.558 -0.913 -2.511; C 0.954 -1.172 1.135; O 1.565 -1.836 1.834"}}], "notes_on_the_results": {"doubts": ["The spin–orbit shift, which is only rough for a transition metal's ions, is 0.49 eV for e⁻ + RuI2(CO)4 → RuI(CO)4 + I⁺ + 2 e⁻ (and over 0.3 eV for 1 more threshold)."]}, "run_times": ["search over shapes, conformers and spins, with the learned potential OrbMol-v2, 3 runs (9 to 11 atoms): 29 to 44 s each on 4 vCPUs (AMD EPYC, Intel Xeon).", "ωB97X-D3(BJ) relaxations of a neutral species, with its vibrations, and its single points in four functionals and with spin–orbit coupling, and its ions at that structure, its Hartree–Fock orbitals and its dipole in small fields, in PySCF, 2 runs (9 to 11 atoms): 2,053 to 2,423 s each on 16 vCPUs (AMD EPYC).", "search over the ions' shapes, conformers and spins, with the learned potential OrbMol-v2, 3 runs (9 to 11 atoms): 27 to 64 s each on 4 vCPUs (AMD EPYC, Intel Xeon).", "ωB97X-D3(BJ) relaxations of a cation, with its vibrations, and its single points in four functionals and with spin–orbit coupling, in PySCF, 2 runs (9 to 11 atoms): 1,493 to 2,369 s each on 16 vCPUs (AMD EPYC).", "ωB97X-D3(BJ) relaxations of an anion, with its vibrations, and its single points in four functionals and with spin–orbit coupling, in PySCF, 2 runs (9 to 11 atoms): 2,433 to 3,565 s each on 16 vCPUs (AMD EPYC).", "ωB97X-D3(BJ) relaxations of an anion, with its vibrations, and its single points in four functionals and with spin–orbit coupling, in PySCF, 2 runs (10 to 11 atoms): 2,273 to 2,289 s each on 8 vCPUs (AMD EPYC).", "ωB97X-D3(BJ) relaxations of a neutral species, with its vibrations, and its single points in four functionals and with spin–orbit coupling, and its ions at that structure, its Hartree–Fock orbitals and its dipole in small fields, in PySCF (10 atoms): 3,159 s on 8 vCPUs (AMD EPYC).", "ωB97X-D3(BJ) relaxations of a cation, with its vibrations, and its single points in four functionals and with spin–orbit coupling, in PySCF (10 atoms): 1,614 s on 8 vCPUs (AMD EPYC).", "ωB97X-D3(BJ) relaxations of a neutral species, with its vibrations, and its single points in four functionals and with spin–orbit coupling, and its ions at that structure, its Hartree–Fock orbitals and its dipole in small fields, in PySCF, 2 runs (1 to 2 atoms): 21 to 43 s each on 4 vCPUs (AMD EPYC).", "ωB97X-D3(BJ) relaxations of a cation, with its vibrations, and its single points in four functionals and with spin–orbit coupling, in PySCF, 2 runs (1 to 2 atoms): 26 to 61 s each on 4 vCPUs (AMD EPYC).", "ωB97X-D3(BJ) relaxations of an anion, with its vibrations, and its single points in four functionals and with spin–orbit coupling, in PySCF (1 atoms): 39 s on 4 vCPUs (AMD EPYC).", "ωB97X-D3(BJ) relaxations of an anion, in PySCF (2 atoms): 14 s on 4 vCPUs (AMD EPYC)."]}